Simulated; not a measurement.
{"formula": "CaNb2S4", "space_group": "Pbcm", "property": "electric field gradients and quadrupole couplings", "method": {"name": "r²SCAN", "program": "dft", "known_error": "In our tests on 74 crystals, 83 quadrupole couplings of various elements lay typically 10% from the measured ones, and within 25% four times in five, though small ones can be far off."}, "notes": ["The gradients are for atoms at rest. Vzz is the tensor's principal value of largest size. A coupling is the size of eQVzz/h, for the isotope's tabulated quadrupole moment Q (Stone, IAEA, INDC(NDS)-0833, 2021). A site's number counts its element's sites in the structure's order."], "structure": {"cell": {"a": 5.851, "b": 14.197, "c": 6.751}, "sites": [["Ca", "4d", 0.1826, 0.0025, 0.25], ["Nb", "4c", 0.3366, 0.25, 0], ["Nb", "4d", 0.1689, 0.7499, 0.25], ["S", "4d", 0.4949, 0.6401, 0.25], ["S", "4d", 0.5025, 0.8601, 0.25], ["S", "8e", 0.0002, 0.1397, 0.5006]], "relaxed_in": "r²SCAN", "starting_structure": "a guess, made by putting other elements into another crystal's structure, and relaxing or resizing it with learned potentials"}, "values": {"sites": {"Ca": {"Vzz_1e21_V_per_m2": -2.86, "asymmetry": 0.51, "isotope": "43Ca", "quadrupole_coupling_size_MHz": 2.82, "highest_NQR_line_MHz": 0.589}, "Nb1": {"Vzz_1e21_V_per_m2": -3.18, "asymmetry": 0.29, "Vzz_axis": "along b", "isotope": "93Nb", "quadrupole_coupling_size_MHz": 24.6, "highest_NQR_line_MHz": 4.07}, "Nb2": {"Vzz_1e21_V_per_m2": -2.83, "asymmetry": 0.42, "Vzz_axis": "at 55° to its shortest bond (to S)", "isotope": "93Nb", "quadrupole_coupling_size_MHz": 21.9, "highest_NQR_line_MHz": 3.6}, "S1": {"Vzz_1e21_V_per_m2": -2.62, "asymmetry": 0.31, "isotope": "33S", "quadrupole_coupling_size_MHz": 4.4, "highest_NQR_line_MHz": 2.23}, "S2": {"Vzz_1e21_V_per_m2": -2.53, "asymmetry": 0.35, "isotope": "33S", "quadrupole_coupling_size_MHz": 4.25, "highest_NQR_line_MHz": 2.17}, "S3": {"Vzz_1e21_V_per_m2": -1.0, "asymmetry": 0.49, "isotope": "33S", "quadrupole_coupling_size_MHz": 1.68, "highest_NQR_line_MHz": 0.876}}}, "ground_state": {"method": "r²SCAN", "program": "dft", "energy_above_hull_meV_per_atom": 0, "magnetic_order": "none"}, "notes_on_the_results": {"notes": ["By Löwdin's projections, Nb1's d orbitals hold 4.19 electrons, and dxy + dx²−y² − (dxz + dyz)/2 − dz² is +0.03, with z along the axis of Vzz; Nb2's d orbitals hold 4.20 electrons, and dxy + dx²−y² − (dxz + dyz)/2 − dz² is +0.03, with z along the axis of Vzz. These counts move charge from anions to cations, so they compare only between sites with like neighbours, and to about 0.03 electron. A positive imbalance makes Vzz more positive, but uneven p orbitals, which aren't counted, often outweigh it.", "The remaining notes are on the crystal's structure and ground state.", "At its size, the gap in r²SCAN is typically 20 to 40% too narrow, by our tests, and can be under half the real one."]}, "run_times": {"this_property": ["r²SCAN single point with electric field gradients (28 atoms, 80 k-points): 14 s on 16 vCPUs (AMD EPYC).", "r²SCAN single point (28 atoms, 80 k-points): 21 s on 16 vCPUs (AMD EPYC).", "Together these used 9.3 vCPU-minutes."]}}